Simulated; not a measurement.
{"formula": "HoErNCl3", "space_group": "C2/m", "property": "effective masses", "method": {"name": "r²SCAN+rVV10 without spin–orbit coupling or phonons, as the bare bands' conductivity masses, averaged over each edge's carriers at 300 K", "program": "Our DFT code and BoltzTraP2 26.3.1", "known_error": "We have no test with 4f electrons in the core, and in our tests against HSE06 with spin–orbit coupling, r²SCAN's mean masses were 8% off for the electrons of 12 semiconductors and 13% off for the holes of nine, which were mostly too light."}, "notes": ["A carrier's mass is the harmonic mean over directions.", "The distance to the next band is the least at one k-point, among the states within 0.1 eV of the edge.", "Real 4f levels, which are left out, can lie within the gap, and then take the place of a band edge.", "Values are capped at 50 mₑ. A heavier mass is only rough, and the interpolation's noise can make it far too light.", "Coordinates of k are in the reciprocal axes of the conventional cell.", "The remaining notes are on the crystal's structure and ground state.", "Ho and Er are calculated as trivalent, with their 4f electrons held in the core, so those moments and levels are left out. Their PAW files are pslibrary's, regenerated with an added f projector that was set by agreement with VASP.", "The gap in r²SCAN+rVV10 is usually too narrow, but the 4f levels that are left out, above all Pr's and Tb's, can really lie inside a wide gap, and make the real one narrower still."], "caution": "The crystal's structure or ground state is in some doubt; see the notes after the results.", "values": {"electron_mass_mₑ": 1.4, "electron_masses_by_direction_mₑ": {"along b": 0.86, "at 14° from a": 1.4, "at 14° from the normal to the ab plane": 4.3}, "electron_density_of_states_mass_mₑ": 1.5, "effective_density_of_conduction_states_at_300_K_per_cm3": 4.8e+19, "conduction_bottom_at": "zone-boundary point k = (1, 0, 0)", "distance_to_the_next_conduction_band_eV": 1.46, "hole_mass_mₑ": 2.4, "hole_masses_by_direction_mₑ": {"along b": 0.8, "at 17° from [101]": "over 50", "at 8° from [10−1]": "over 50"}, "hole_density_of_states_mass_mₑ": 8.0, "effective_density_of_valence_states_at_300_K_per_cm3": 5.7e+20, "valence_top_at": "zone-boundary point k = (0.5, 0.5, 0)", "distance_to_the_next_valence_band_eV": 0.51}, "structure": {"cell": {"a": 15.334, "b": 3.768, "c": 10.279, "beta": 119.35}, "sites": [["Ho", "4i", 0.1367, 0, 0.2937], ["Er", "4i", 0.4117, 0, 0.0482], ["N", "4i", 0.4241, 0, 0.8432], ["Cl", "4i", 0.0529, 0, 0.743], ["Cl", "4i", 0.2272, 0, 0.1138], ["Cl", "4i", 0.3387, 0, 0.4838]], "relaxed_in": "r²SCAN+rVV10", "starting_structure": "a calculated one from the Open Quantum Materials Database"}, "ground_state": {"method": "r²SCAN+rVV10", "program": "our DFT code", "energy_above_hull_meV_per_atom": 1, "magnetic_order_without_4f_moments": "none"}, "notes_on_the_results": {"notes": ["Holes, whose edge lies at the zone-boundary point k = (0.5, 0.5, 0): 0.80 mₑ along b, 1600 at 17° from [101] and 6100 at 8° from [10−1], with a harmonic mean of 2.40. Their density-of-states mass, with all bands and valleys, is 7.99 mₑ. At the edge's own wavevector, the next band lies 0.72 eV lower. Among the states within 0.1 eV of the edge, that vertical distance falls to about 0.51 eV.", "The remaining notes are on the crystal's structure and ground state.", "The crystal's strongest bonds, judged by their lengths, formed layers before its relaxation, and now form a three-dimensional network."]}, "run_times": {"this_property": ["Our DFT code, r²SCAN+rVV10 single point with band energies, 5 runs (12 atoms, 40 k-points): from 13 s (bands at 281 k-points) to 19 s (bands at 64 k-points) on 16 vCPUs (Intel Xeon), summing to 73 s.", "Our DFT code, r²SCAN+rVV10 single point with band energies (12 atoms, 40 k-points, bands at 1 k-point): 9 s on 4 vCPUs (Intel Xeon).", "BoltzTraP2, band interpolation and Boltzmann transport (12 atoms, 2 bands, 572 irreducible k-points): 4 s on 4 vCPUs (Intel Xeon).", "Together these used 20 vCPU-minutes."]}}